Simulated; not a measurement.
{"formula": "Rb2UF8", "space_group": "Imm2", "property": "refractive index and optical absorption", "method": {"name": "r²SCAN with spin–orbit coupling, by independent particles, with the shift that would give HSE06's gap without the coupling, and without excitons, local fields or phonons", "program": "dft", "known_error": "In our tests it missed 15 measured gaps of compounds of Tl, Pb or Bi by 0.4 eV on average, mostly too low, and eight refractive indices were 4% too high."}, "notes": ["Each transition is smeared by 0.1 eV, which limits how well an onset is placed.", "The remaining notes are on the crystal's structure and ground state.", "In our tests against measurement, r²SCAN bound uranium's fluorides and chlorides too strongly, by 0.06 to 0.24 eV per atom, and most at its highest valences.", "Where empty 5f levels set the gap, that in r²SCAN can be far narrower than a hybrid functional's, and we haven't tested it against measurement.", "With spin–orbit coupling a gap in r²SCAN is usually too narrow, so it needn't be nearer the real one than the gap without."], "caution": "Some of these results are doubtful; see the notes after them.", "structure": {"cell": {"a": 6.112, "b": 12.45, "c": 5.189}, "sites": [["Rb", "4d", 0, 0.3183, 0], ["U", "2a", 0, 0, 0.1304], ["F", "4c", 0.2733, 0, 0.3737], ["F", "4d", 0, 0.1489, 0.3479], ["F", "8e", 0.2088, 0.1031, 0.9168]], "relaxed_in": "r²SCAN", "starting_structure": "a calculated one from the Alexandria database"}, "values": {"refractive_index_at_long_wavelengths": 1.59, "electronic_permittivity": 2.53, "refractive_index_at_589_nm": 1.62, "refractive_index_at_589_nm_by_polarisation": {"along a": 1.62, "along b": 1.65, "along c": 1.6}, "birefringence_at_long_wavelengths": 0.045, "birefringence_at_589_nm": 0.049, "abbe_number": 24, "onset_of_direct_absorption_at_1_per_μm_eV": 4.1, "onset_above_band_gap_eV": 0.01, "onset_of_direct_absorption_at_10_per_μm_eV": 4.54, "direct_absorption_at_589_nm_per_μm": 0, "efficiency_of_an_ideal_solar_cell_0.5_μm_thick_by_direct_absorption_percent": 0.0}, "ground_state": {"method": "r²SCAN", "program": "dft", "energy_above_hull_meV_per_atom": 0, "magnetic_order": "none"}, "notes_on_the_results": {"notes": ["Every transition is moved up by 1.39 eV, which without the coupling would make the least direct gap 4.67 eV, as in HSE06. The coupling narrows r²SCAN's least direct gap by 0.57 eV, to 2.70 eV, which the shift makes 4.10 eV. It narrows r²SCAN's band gap by 0.56 eV, and the same change turns the 4.64 eV in HSE06 into 4.08 eV.", "The polarisations' onsets lie close together: their spread, from where one reaches 1 per μm to where all do, is 0.05 eV.", "Up to 11 eV, the mean ε₂, smoothed by 0.1 eV, has peaks of 1.9 at 5.9 eV, 1.8 at 6.4 eV, 1.9 at 7.3 eV and 1.2 at 8.4 eV.", "Without the coupling, by the same functional and shift, absorption would reach 1 per μm at 4.67 eV, which is 0.03 eV above its band gap of 4.64 eV; the spread between polarisations would be 0.13 eV; the index at 589 nm would be 1.63; the Abbe number would be 24.0; a film's efficiency would be 0.0%.", "With an empty 5f shell, the real absorption can begin far under HSE06's gap. UO₃'s begins about 1 eV under it (Wei et al., Chem. Sci. 16, 6744, 2025), and uranyl salts absorb from 2.5 eV (Skrodzki et al., Sci. Rep. 8, 11629, 2018), though our HSE06 gives UO₂F₂ a gap of 5.0 eV. r²SCAN misplaces the f levels of uranium, so the transitions from or to them are unreliable."]}, "run_times": {"this_property": ["r²SCAN single point (11 atoms, 48 k-points): 9 s on 4 vCPUs (AMD EPYC).", "HSE06 single point with band energies (11 atoms, 32 k-points, bands at 5 k-points): 47 s on 16 vCPUs (AMD EPYC).", "r²SCAN+SOC single point with band energies (11 atoms, 48 k-points, with a search for the band edges over many further k-points): 13 s on 16 vCPUs (AMD EPYC).", "r²SCAN+SOC single point with independent-particle optics (11 atoms, 75 k-points, 4,800-point k-mesh for the optics, 104 empty bands): 17 min on 32 vCPUs (AMD EPYC).", "r²SCAN single point with independent-particle optics (11 atoms, 75 k-points, 4,800-point k-mesh for the optics, 96 bands): 1.8 min on 16 vCPUs (AMD EPYC).", "r²SCAN single point with independent-particle optics (11 atoms, 96 k-points, 48-point k-mesh for the optics, 96 bands, k·p interpolation between the k-points): 35 s on 4 vCPUs (AMD EPYC).", "Together these used 9.9 vCPU-hours."]}}